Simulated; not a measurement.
{"formula": "Zn2AlTe4", "space_group": "P-42m", "property": "orbital make-up of the electronic states", "method": {"name": "r²SCAN+rVV10, with Löwdin's projections of the states", "program": "our DFT code", "known_error": "In our tests on 61 crystals, our DFT code and VASP agreed within 0.05 eV on a centre and 1 point on a share nine times in ten, but another choice of orbitals often changes a share by 10 to 60% of itself, and typically moves a centre by 0.1 eV, or by 0.3 for an early metal's d and 0.7 for a metal's p."}, "notes": ["Our DFT code projects the states on free atoms' orbitals, made orthogonal by Löwdin's method, and our own script averages over energy, so counts and shares are approximate.", "A shell's centre is the mean energy of the middle 80% of its filled states, over all its element's atoms, and its marks are the means around their 10% and 90% points. Its count includes its share of the bonds, so a formally empty shell has one too.", "In our tests against measurement (in arXiv:1505.05245 and arXiv:2007.11150), r²SCAN put the d states of Zn and Cd 1.6 to 3.2 eV too high.", "Energies are from the Fermi level, and states are counted down to −17 eV. A shell may have gaps between its marks, so its centre is a mean and needn't be a level. Weight in a distant band can pull a mark far out, and the centre too.", "Densities of states are of both spins, and are converged to about 5%, except beside narrow peaks and in dips. Those at the Fermi level are averaged over about 0.1 eV, so beside a steep edge they take in its tail.", "The rest of the states lies in shells that aren't named, such as most elements' outer s, or in no orbital, as between the atoms. Most metals' empty p shells aren't projected on, so their neighbours' counts and shares take in part of that weight.", "These states are calculated without spin–orbit coupling, which would split Te 5p."], "structure": {"cell": {"a": 6.03, "c": 5.709}, "sites": [["Zn", "2e", 0.5, 0, 0], ["Al", "1b", 0.5, 0.5, 0.5], ["Te", "4n", 0.2354, 0.2354, 0.2682]], "relaxed_in": "r²SCAN+rVV10", "starting_structure": "a calculated one from the Alexandria database"}, "values": {"filled_shells": {"Zn 3d": {"electrons_per_atom": 10.0, "centre_eV": -6.73, "lower_mark_eV": -6.9, "upper_mark_eV": -6.6}, "Al 3p": {"electrons_per_atom": 1.9, "centre_eV": null, "lower_mark_eV": null, "upper_mark_eV": -1.4}, "Te 5s": {"electrons_per_atom": 1.8, "centre_eV": -10.8, "lower_mark_eV": -11.5, "upper_mark_eV": -6.9}, "Te 5p": {"electrons_per_atom": 4.7, "centre_eV": -2.13, "lower_mark_eV": -4.8, "upper_mark_eV": -0.4}}, "states_at_the_fermi_level_per_eV_per_atom": 0.73, "mean_states_per_eV_per_atom_in_ranges_from_the_fermi_level": {"−1.5 to 0 eV": 0.77, "−0.3 to 0 eV": 0.71, "0 to 0.3 eV": 0.46, "0 to 1.5 eV": 0.094}, "shares_at_the_fermi_level_percent": {"Te 5p": 93, "Zn 3d": 2, "Te 5s": 1, "Al 3p": 1, "the rest": 4}, "states_at_the_fermi_level_per_eV_per_atom_of_its_element": {"Zn 3d": 0.04, "Al 3p": 0.048, "Te 5s": 0.015, "Te 5p": 1.18}}, "ground_state": {"method": "r²SCAN+rVV10", "program": "our DFT code", "energy_above_hull_meV_per_atom": 102, "magnetic_order": "none"}, "notes_on_the_results": {"notes": ["Part of Al 3p lies far down, among the s bands, which pull its lower mark down to −11.0 eV, and can pull its centre too, which comes out at −4.86 eV, so neither is given as a value.", "Within 1.5 eV of the Fermi level the density of states, per eV and atom and averaged over about 0.1 eV, is highest (1.10) at −1.20 eV. It stays above half of that from −2.73 to −0.88 eV, which reaches beyond those 1.5 eV. Within 1.5 eV of the Fermi level it is lowest (0.000) at +1.30 eV."]}, "run_times": {"this_property": ["Our DFT code, r²SCAN+rVV10 single point with density of states (7 atoms, 6×6×6 k-mesh, 1,452-point k-mesh for the density of states): 18 s on 16 vCPUs (AMD EPYC)."]}}